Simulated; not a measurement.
{"formula": "Rb2Au2SnS4", "space_group": "P-1", "property": "Mössbauer parameters", "of": {"nucleus": "119Sn"}, "method": {"name": "r²SCAN+rVV10", "program": "dft", "known_error": "In our tests its isomer shifts missed 27 measured ones by 0.12 mm/s on average, and its splittings were typically a quarter off, and too large for tin(II)."}, "notes": ["The parameters are for atoms at rest. Velocities are for the γ ray of 23.87 keV. The splitting has the sign of eQVzz, for the excited level's tabulated quadrupole moment Q of −132 mb (Stone, IAEA, INDC(NDS)-0833, 2021).", "The isomer shift is against CaSnO₃ or SnO₂, from the density at the nucleus by a straight line that is fitted to the measured shifts of 27 sites. How well it ranks similar crystals hasn't been tested.", "Spin–orbit coupling is left out, which can move the gradients at and beside Au and Sn. In our tests it moved some heavy elements' by next to nothing, and Bi's in Bi₂Se₃ by over half.", "The remaining notes are on the crystal's structure and ground state.", "The gap in r²SCAN+rVV10 is typically 20 to 30% too narrow, by our tests."], "values": {"sites": {"Sn": {"isomer_shift_mm_per_s": 1.39, "quadrupole_splitting_mm_per_s": 0.35, "Vzz_1e21_V_per_m2": -3.94, "asymmetry": 0.73, "Vzz_axis": "towards a neighbouring S"}}}, "structure": {"cell": {"a": 7.383, "b": 8.446, "c": 9.24, "alpha": 71.98, "beta": 81.65, "gamma": 68.07}, "sites": [["Rb", "2i", 0.0363, 0.2526, 0.0811], ["Rb", "2i", 0.216, 0.1821, 0.5792], ["Au", "2i", 0.2731, 0.6661, 0.5782], ["Au", "2i", 0.4659, 0.2942, 0.1697], ["Sn", "2i", 0.3752, 0.7229, 0.194], ["S", "2i", 0.2118, 0.5084, 0.2554], ["S", "2i", 0.2453, 0.9072, 0.3682], ["S", "2i", 0.2789, 0.4215, 0.7785], ["S", "2i", 0.303, 0.9143, 0.937]], "relaxed_in": "r²SCAN+rVV10", "starting_structure": "a guess, made by putting other elements into another crystal's structure, and relaxing or resizing it with learned potentials"}, "ground_state": {"method": "r²SCAN+rVV10", "program": "dft", "energy_above_hull_meV_per_atom": 0, "magnetic_order": "none"}, "notes_on_the_results": {"notes": ["By Löwdin's projections, Sn's valence shell holds 1.18 s and 2.02 p electrons, of which the p orbital along the axis of Vzz holds 0.68 electrons, and the two across it 0.67 each on average. These counts move charge from anions to cations, so they compare only between sites with like neighbours, and to about 0.03 electron. In our tests an imbalance of under 0.2 electron followed the gradient poorly. In a few test crystals an s electron was worth about +3.6 mm/s of shift, and a p electron −0.4."]}, "run_times": {"this_property": ["r²SCAN+rVV10 single point with electric field gradients (18 atoms, 80 k-points): 9 s on 16 vCPUs (AMD EPYC).", "r²SCAN+rVV10 single point (18 atoms, 80 k-points): 20 s on 16 vCPUs (AMD EPYC).", "Together these used 7.7 vCPU-minutes."]}}